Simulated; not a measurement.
{"series": "XPS lines: Interstitial H, in a stack of amorphous HfO₂ between TiN(001) electrodes with 5.2 more O per nm², by its depth", "what_changes": "its depth. The atom with the hole differs too, as each member says", "about": "These values are gathered from the members' own records, and the series may have further members that aren't given here. A pair of members is compared in the methods that have both. The methods disagree on it if two put it in opposite orders, each by more than any stated margin, and it's otherwise too close to tell if one is within that margin. Signs are counted likewise. A percentage is null where the mean size is within the margin. Agreement between methods doesn't show that they're right.", "quantities": [{"quantity": "the change that the defect makes in an atom's Ti 2p binding energy, in eV", "methods_and_checks": ["XPS binding energies by ΔSCF in VASP 6.6.1, with plane waves to 420 eV and PAW potentials, in the meta-GGA r²SCAN, the meta-GGA LAK and the GGA PBEsol, each self-consistent. A binding energy is the total energy with one core electron taken from one atom, less the ground state's, with the atoms held. The valence electrons relax about the hole. The hole is spherical and has no spin, and the other core electrons are frozen, so there are no multiplets, spin–orbit splittings, satellites or widths. The structures were relaxed beforehand in our DFT code's r²SCAN. The runs have the one k-point (¼, ¼, 0), 0.2 eV of Gaussian smearing and no spin. The electron goes to the Fermi level, so the cell stays neutral. The hole's periodic images are removed by this study's own model of a Gaussian charge between grounded plates, with the oxide's calculated optical permittivity. The metal's electrons screen the hole, partly on its own atom, whose gain is counted in the bands within about 1 eV of the Fermi level. Holes are made only in the metal and within about 5.5 Å of it, since in so small a cell a further one and its images can pull the oxide's conduction band down to the Fermi level. The defect has the lowest form that a search found near its site, from starts that were built by rule or proposed by learned potentials. It's named as it was built, and its bonds show what it became. Only a few of the added and near atoms have a hole. Most near ones were picked for a bond to an added atom or for the largest change of their potential in our DFT code, so they aren't typical. The Fermi level sets its charge. Its own images are removed by that model too, with the static permittivity and a charge that is fitted to the far atoms' levels. Each binding energy is calculated as a difference from the same line in a gas, and put on an absolute scale by the measured Ti 2p₃/₂ at 465.4 eV in TiCl₄ (as given in Kahk, Faraday Discuss., 236, 364, 2022). A shift uses no measured value. Against measurements, this study's HSE06 values (r²SCAN's at metals) were off on average by 0.32 eV (28.4%) in 55 shifts of atoms at interfaces or defects (with the right sign in 50 of the 51 of 0.3 eV or more), 0.33 eV (12.1%) in 16 shifts between layers (with the right sign in 16 of the 16 of 0.3 eV or more) and 0.42 eV (42% of a typical shift of 1 eV) in 38 lines counted from another element's or from a metal's Fermi level. Our marks are 25% with nine right signs in ten for each of the first two groups, and 0.5 eV for the third. By those, the first misses. Without GeO₂'s values, whose miss led us to change Ge's PAW file, the first group was 0.29 eV (26.6%) off, and the first misses. 49 more measured values have no calculated one. A measured peak's assignment to a bonding is itself often inferred, and some were measured on another shell, as Ga's and Ge's 3d. As a test of the frozen core, HSE06's shifts between gas molecules were set against all-electron ΔSCF in PySCF: Ti 2p was, in one shift, 0.29 eV (7%) too large. Each value is one atom's, in one small model, and atoms of one bonding differ by a few tenths of an eV in a glass. The core is frozen but for the hole."], "members": [{"member": "interstitial H, 3.2 Å into the electrode from the electrode's outer plane at interface 1: Ti88, bonded to the added H, with bonds to six N and one H", "r²SCAN": -0.06, "LAK": -0.06, "PBEsol": -0.06}, {"member": "interstitial H, 2.4 Å into the amorphous HfO₂ from the electrode's outer plane at interface 1: Ti129, 2.5 Å from the defect's centre, with bonds to five N and one O", "r²SCAN": 0.01, "LAK": 0.02, "PBEsol": 0.0}], "agreement": {"margin": 0.1, "all methods": {"on_each_member's_sign": {"agree": 0, "disagree": 0, "too_close_to_tell": 2}, "on_each_pair's_order": {"agree": 0, "disagree": 0, "too_close_to_tell": 1}}, "LAK against r²SCAN": {"on_each_member's_sign": {"agree": 0, "disagree": 0, "too_close_to_tell": 2}, "on_each_pair's_order": {"agree": 0, "disagree": 0, "too_close_to_tell": 1}, "mean_difference": 0.005, "mean_absolute_difference_as_percent_of_the_mean_size": null, "mean_absolute_difference_in_changes_between_members_as_percent_of_their_mean_size": null}, "PBEsol against r²SCAN": {"on_each_member's_sign": {"agree": 0, "disagree": 0, "too_close_to_tell": 2}, "on_each_pair's_order": {"agree": 0, "disagree": 0, "too_close_to_tell": 1}, "mean_difference": -0.005, "mean_absolute_difference_as_percent_of_the_mean_size": null, "mean_absolute_difference_in_changes_between_members_as_percent_of_their_mean_size": null}}}]}